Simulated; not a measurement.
{"formula": "Cs3NpSb2Te6", "space_group": "C2/m", "property": "altermagnetism and spin splitting", "method": {"name": "r²SCAN+rVV10", "program": "dft", "known_error": "Its classing of a given order agreed with a second analysis for all 137 antiferromagnets in our tests, so it is as sure as the calculated order and structure."}, "notes": ["These values belong to the calculated collinear order, which may well not be the real one, and another order would have others.", "The values leave out spin–orbit coupling.", "The remaining notes are on the crystal's structure and ground state.", "A partly filled 5f shell has several states in r²SCAN, and a calculation can end in one that is up to 0.1 eV per atom above the lowest, with another gap and another ranking of the magnetic orders.", "The moments on neptunium are the spins alone, without the orbital moment, which opposes the spin and is usually as large or larger. The real moments on neptunium, and their order, may be quite different, or they may vanish.", "With moments on an open 5f shell, the gap in r²SCAN+rVV10 was typically one to two thirds of HSE06's in our tests, both without spin–orbit coupling, which may narrow them.", "With spin–orbit coupling a gap in r²SCAN+rVV10 is usually too narrow, so it needn't be nearer the real one than the gap without.", "r²SCAN+rVV10 can choose the wrong magnetic order, or give one to a crystal that really has none."], "caution": "The crystal's structure or ground state is in some doubt; see the notes after the results.", "structure": {"cell": {"a": 7.876, "b": 13.641, "c": 9.248, "beta": 106.51}, "sites": [["Cs", "2a", 0, 0, 0], ["Cs", "4g", 0, 0.3366, 0], ["Np", "2d", 0, 0.5, 0.5], ["Sb", "4h", 0, 0.1669, 0.5], ["Te", "4i", 0.223, 0, 0.6906], ["Te", "8j", 0.2345, 0.3298, 0.6923]], "relaxed_in": "r²SCAN+rVV10", "starting_structure": "a calculated one from the Alexandria database"}, "values": {"is_altermagnet": false, "largest_spin_moment_within_a_sphere_μB": 3.84}, "ground_state": {"method": "r²SCAN+rVV10", "program": "dft", "energy_above_hull_meV_per_atom": 21, "magnetic_order": "antiferromagnetic"}, "notes_on_the_results": {"notes": ["In the calculated order, spins are opposed in 2/3 of the Np–Np pairs at 7.88 Å and in none at 9.25 Å. The real crystal's pattern can be another.", "It isn't an altermagnet, since a translation takes one spin's atoms to the other's, which makes the two spins' bands the same at every k-point. None of the orders that were searched is one.", "The remaining notes are on the crystal's structure and ground state.", "The spins lie 7.9 Å or more apart and hardly couple, so they would be paramagnetic at all but the lowest temperatures.", "The ground state's band edges weren't searched for again with spin–orbit coupling, so its gap with that may be too wide."]}}